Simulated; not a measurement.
{"formula": "CuAm2(SO4)2(TeO3)2", "space_group": "P-1", "property": "effective masses", "method": {"name": "r²SCAN without spin–orbit coupling or phonons, as the bare bands' conductivity masses, averaged over each edge's carriers at 300 K", "program": "The DFT code and BoltzTraP2 26.3.1"}, "notes": ["A carrier's mass is the harmonic mean over directions.", "The distance to the next band is the least at one k-point, among the states within 0.1 eV of the edge.", "A density-of-states mass is that of one band with both spins which would hold as many carriers.", "The moments are held in their order, which a real crystal may have lost at 300 K. Another order, even of nearly the same energy, can halve or double a heavy mass.", "Values are capped at 50 mₑ. A heavier mass is only rough, and the interpolation's noise can make it far too light.", "In reality an actinide's 5f bands are much changed by spin–orbit coupling and by correlation, which are left out, so the figures for any edge that is made of them are only a rough guide.", "Coordinates of k are in the reciprocal axes of the conventional cell.", "The remaining notes are on the crystal's structure and ground state.", "Nearly all the compounds of Am from which the hull is built are copies of like elements' compounds, so a missing competing phase is likelier than usual.", "A partly filled 5f shell has several states in r²SCAN, and a calculation can end in one that is up to 0.1 eV per atom above the lowest, with another gap and another ranking of the magnetic orders. In our tests against measurement, r²SCAN bound trivalent americium too weakly, by about 0.8 eV for each Am atom, and tetravalent by 0.4. So it can make americium divalent where it really isn't.", "The ground state's moments on americium are the spins alone, without the orbital moments that spin–orbit coupling brings. In trivalent americium, the usual kind, the orbital moment cancels the spin, so americium may really have no moment.", "r²SCAN puts the filled 5f levels of americium too high and the empty ones too low, so the real gap may be much wider than r²SCAN's, as it was by 1.5 to 2 eV in our tests of three dioxides.", "The ground state's two gaps alone don't show whether spin–orbit coupling has inverted the bands.", "With spin–orbit coupling a gap in r²SCAN is usually too narrow, unless the bands are inverted, so it needn't be nearer the real one than the gap without.", "r²SCAN can choose the wrong magnetic order, or give one to a crystal that really has none."], "caution": "Some of these results are doubtful; see the notes after them.", "structure": {"cell": {"a": 5.228, "b": 8.063, "c": 8.289, "alpha": 61.44, "beta": 74.55, "gamma": 85.45}, "sites": [["Cu", "1a", 0, 0, 0], ["Am", "2i", 0.0664, 0.251, 0.5182], ["Te", "2i", 0.4923, 0.7322, 0.1497], ["S", "2i", 0.2577, 0.7463, 0.756], ["O", "2i", 0.1353, 0.7472, 0.9358], ["O", "2i", 0.1472, 0.5886, 0.7449], ["O", "2i", 0.1941, 0.9208, 0.5931], ["O", "2i", 0.2557, 0.9266, 0.1513], ["O", "2i", 0.267, 0.5622, 0.3865], ["O", "2i", 0.2672, 0.1841, 0.7656], ["O", "2i", 0.4528, 0.2678, 0.2699]], "relaxed_in": "r²SCAN", "starting_structure": "a guess, made by putting other elements into another crystal's structure, with its cell estimated from like compounds, by learned potentials and a fit to DFT's volumes"}, "values": {"electron_mass_mₑ": 31, "electron_masses_by_direction_mₑ": {"at 26° from [10−1]": 18, "at 8° from [111]": 34, "at 20° from [1−11]": "over 50"}, "electron_density_of_states_mass_mₑ": 14, "effective_density_of_conduction_states_at_300_K_per_cm3": 1.3e+21, "conduction_bottom_at": "near k = (0.27, 0.35, −0.12)", "distance_to_the_next_conduction_band_of_its_spin_eV": 0.0, "distance_to_the_conduction_bottom_of_the_other_spin_eV": 2.4, "hole_mass_mₑ": 40, "hole_masses_by_direction_mₑ": {"at 5° from a": 18, "normal to the ac plane": "over 50", "at 10° from c": "over 50"}, "hole_density_of_states_mass_mₑ": 10, "effective_density_of_valence_states_at_300_K_per_cm3": 8.2e+20, "valence_top_at": "Γ", "distance_to_the_next_valence_band_of_its_spin_eV": 0.05, "distance_to_the_valence_top_of_the_other_spin_eV": 0.86}, "ground_state": {"method": "r²SCAN", "program": "dft", "energy_above_hull_meV_per_atom": 0, "magnetic_order": "ferrimagnetic", "kind_of_order_is_decided_in_this_method": false}, "notes_on_the_results": {"notes": ["Spin–orbit coupling, which is left out, takes much of r²SCAN's gap, so the real masses may be far from these, and even several times lighter.", "Electrons, whose edge lies at a point near k = (0.27, 0.35, −0.12): 17.8 mₑ at 26° from [10−1], 34.4 at 8° from [111] and 81 at 20° from [1−11], with a harmonic mean of 30.7. Their density-of-states mass, that of one band with both spins which would hold as many carriers as all their valleys do, is 13.8 mₑ. At the edge's own wavevector, the next band of its spin lies 0.11 eV higher. Among the states within 0.1 eV of the edge, that vertical distance falls to zero. The other spin's edge lies about 2.40 eV higher.", "Holes, whose edge lies at Γ: 17.6 mₑ at 5° from a, 77 normal to the ac plane and 200 at 10° from c, with a harmonic mean of 40.2. Their density-of-states mass, that of one band with both spins which would hold as many carriers as all their valleys do, is 10.3 mₑ. At the edge's own wavevector, the next band of its spin lies 0.12 eV lower. Among the states within 0.1 eV of the edge, that vertical distance falls to about 0.05 eV. The other spin's edge lies about 0.86 eV lower.", "The gap of these bands, 0.66 eV, is well under HSE06's, 3.40, so their edges may be other states than the real ones, or have other shapes.", "The remaining notes are on the crystal's structure and ground state.", "The magnetic order is undecided, since the lowest states are too close to rank with confidence.", "The gap depends on the order: in r²SCAN and on the same k-points, another state, with opposed spins and no net moment, has a gap that is 0.09 eV wider."], "on_the_method": {"known_error": "We have no test on magnets or on bands as narrow as its electrons' and holes', whose masses depend strongly on the functional, and whose real carriers often hop as small polarons."}}, "run_times": {"this_property": ["r²SCAN single point with band energies, 5 runs (21 atoms, 160 k-points, spin-polarised): from 3.3 min (bands at 101 k-points) to 5.6 min (bands at 320 k-points) on 16 vCPUs (Intel Xeon), summing to 22 min.", "BoltzTraP2, band interpolation and Boltzmann transport (21 atoms, 10 bands, 168 irreducible k-points): 6 s on 4 vCPUs (AMD EPYC).", "Together these used 5.9 vCPU-hours."]}}